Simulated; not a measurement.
{"formula": "SrLa3Ni8", "space_group": "R3m", "property": "relaxed structure and formation energy", "method": {"name": "r²SCAN", "program": "dft", "known_error": "On alloys and other crystals with few anions or none in our tests, it missed measured formation enthalpies by 0.05 eV per atom and volumes by 1.5% on average. Its competing phases and elements may have used any of our builds. Put on one zero, their energies agreed within 0.13 meV per atom in nine of ten, but about one magnetic run in fifty ended in another state."}, "notes": ["A learned potential took the relaxation's first steps, and DFT finished it. No distortion of lower symmetry was looked for, except any that an order of spins or orbitals brings, so the crystal may be unstable against one.", "The hull is built from a list of measured and predicted phases of these elements, in the same method. Most of those were relaxed by a learned potential and then loosely by DFT, which in a few left the potential's cell as it was.", "In our tests the cohesive energies of 22 transition metals missed by 0.4 eV per atom on average, and a compound carries its elements' errors in proportion.", "The states at the Fermi level are averaged over about 0.1 eV.", "A label such as La1 counts that element's sites, in the structure's order.", "Our list of phases has no other structure of this formula, so none was compared."], "values": {"formation_energy_eV_per_atom": -0.171, "energy_above_hull_meV_per_atom": 76, "cohesive_energy_eV_per_atom": 4.41, "band_gap_eV": 0.0, "states_at_fermi_level_per_eV_per_atom": 0.62, "unenhanced_sommerfeld_coefficient_mJ_per_K2_per_mol_of_atoms": 1.46, "density_g_per_cm3": 8.27, "volume_Å3_per_atom": 16.3, "magnetic_order": "none", "dimensions_of_bonding": 3, "is_polar": true, "nearest_neighbours_Å": {"Ni–Ni": 2.56, "La–Ni": 3.0, "Sr–Ni": 3.03}, "neighbours": {"Sr": "12 Ni (3 at 3.03, 3 at 3.04 and 6 at 3.06 Å) and 4 La at 3.15 Å", "La1": "12 Ni (6 at 3.00 and 6 at 3.04 Å), 1 Sr at 3.15 Å and 3 La at 3.19 Å", "La2": "12 Ni (6 at 3.01, 3 at 3.02 and 3 at 3.04 Å) and 4 La at 3.19 Å", "La3": "12 Ni (3 at 3.02, 3 at 3.03 and 6 at 3.07 Å), 3 Sr at 3.15 Å and 1 La at 3.19 Å", "Ni1": "6 Ni at 2.60 Å, 3 La at 3.03 Å and 3 Sr at 3.03 Å [icosahedron]", "Ni2": "6 Ni (3 at 2.56 and 3 at 2.57 Å) and 6 La at 3.04 Å [icosahedron]", "Ni3": "6 Ni (1 at 2.56, 2 at 2.58 and 3 at 2.60 Å), 4 La (2 at 3.00 and 2 at 3.02 Å) and 2 Sr at 3.06 Å [icosahedron]", "Ni4": "6 Ni (3 at 2.57 and 3 at 2.60 Å), 5 La (2 at 3.01, 1 at 3.04 and 2 at 3.07 Å) and 1 Sr at 3.04 Å [icosahedron]"}, "lowest_mixture_of_other_formulas": [{"formula": "La7Ni16", "space_group": "I-42m", "share_of_atoms": 0.564, "formation_energy_eV_per_atom": -0.278, "structure_is_from": "the Materials Project"}, {"formula": "La2Ni7", "space_group": "P6_3/mmc", "share_of_atoms": 0.353, "formation_energy_eV_per_atom": -0.257, "structure_is_from": "the Materials Project"}, {"formula": "Sr", "share_of_atoms": 0.083}], "energy_above_that_mixture_meV_per_atom": 76}, "structure": {"cell": {"a": 5.174, "c": 25.309}, "sites": [["Sr", "3a", 0, 0, 0], ["La", "3a", 0, 0, 0.1243], ["La", "3a", 0, 0, 0.5014], ["La", "3a", 0, 0, 0.6274], ["Ni", "3a", 0, 0, 0.3132], ["Ni", "3a", 0, 0, 0.8131], ["Ni", "9b", 0.166, 0.834, 0.3976], ["Ni", "9b", 0.1678, 0.8322, 0.8956]], "relaxed_in": "r²SCAN", "before_relaxation": {"source": "a guess, made by putting other elements into a known structure and scaling its cell", "space_group": "R3m", "cell": {"a": 5.167, "c": 25.359}, "sites": [["Sr", "3a", 0, 0, 0], ["La", "3a", 0, 0, 0.1241], ["La", "3a", 0, 0, 0.5015], ["La", "3a", 0, 0, 0.6275], ["Ni", "3a", 0, 0, 0.3133], ["Ni", "3a", 0, 0, 0.8132], ["Ni", "9b", 0.1659, 0.8341, 0.3972], ["Ni", "9b", 0.1672, 0.8328, 0.8958]]}}, "notes_on_the_results": {"notes": ["The formation energy is relative to fcc Sr (ferromagnetic in r²SCAN, unlike the real metal; the moments lower that metal by about 8 meV per Sr atom), double hcp La and ferromagnetic fcc Ni.", "No lower state came from starting with parallel spins."]}, "run_times": {"relaxation_and_ground_state": ["The learned potential PET-OMat, first guess at the structure, which DFT may not use (12 atoms): 12 s on 4 vCPUs (AMD EPYC).", "r²SCAN single point, 5 runs (12 atoms): from 22 s (196 k-points, light settings) to 65 s (196 k-points, spin-polarised, light settings) on 4 vCPUs (Intel Xeon), summing to 3.5 min.", "r²SCAN relaxation (12 atoms, 196 k-points, 4 steps): 8 s on 16 vCPUs (AMD EPYC).", "r²SCAN single point with band energies (12 atoms, 256 k-points, bands at 150 k-points): 18 s on 16 vCPUs (AMD EPYC).", "Together these used 22 vCPU-minutes."]}}